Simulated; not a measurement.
{"formula": "SnBr2", "space_group": "Pnma", "property": "effective masses", "method": {"name": "r²SCAN+rVV10 without spin–orbit coupling or phonons, as the bare bands' conductivity masses, averaged over each edge's carriers at 300 K", "program": "The DFT code and BoltzTraP2 26.3.1", "known_error": "In our tests against HSE06 with spin–orbit coupling, r²SCAN's mean masses were 8% off for the electrons of 12 semiconductors and 13% off for the holes of nine, which were mostly too light."}, "notes": ["A carrier's mass is the harmonic mean over directions.", "The distance to the next band is the least at one k-point, among the states within 0.1 eV of the edge.", "Spin–orbit coupling on its heavy atoms can change the masses markedly.", "Coordinates of k are in the reciprocal axes of the conventional cell.", "The remaining notes are on the crystal's structure and ground state.", "The gap of a halide in r²SCAN+rVV10 is typically 25 to 35% too narrow, by our tests."], "structure": {"cell": {"a": 8.572, "b": 4.182, "c": 10.435}, "sites": [["Sn", "4c", 0.1246, 0.25, 0.1683], ["Br", "4c", 0.0119, 0.25, 0.68], ["Br", "4c", 0.3333, 0.25, 0.4483]], "relaxed_in": "r²SCAN+rVV10", "starting_structure": "a calculated one from the Materials Project"}, "values": {"electron_mass_mₑ": 0.68, "electron_masses_by_direction_mₑ": {"along b": 0.3, "along c": 1.8, "along a": 1.9}, "electron_density_of_states_mass_mₑ": 2.0, "effective_density_of_conduction_states_at_300_K_per_cm3": 7e+19, "conduction_bottom_at": "near k = (0.14, 0, 0.23)", "distance_to_the_next_conduction_band_eV": 0.03, "hole_mass_mₑ": 1.4, "hole_masses_by_direction_mₑ": {"along c": 1.0, "along a": 1.4, "along b": 1.9}, "hole_density_of_states_mass_mₑ": 3.0, "effective_density_of_valence_states_at_300_K_per_cm3": 1.3e+20, "valence_top_at": "near k = (0, 0.25, 0)", "distance_to_the_next_valence_band_eV": 0.0}, "ground_state": {"method": "r²SCAN+rVV10", "program": "dft", "energy_above_hull_meV_per_atom": 0, "magnetic_order": "none"}, "run_times": {"this_property": ["r²SCAN+rVV10 single point with band energies, 6 runs (12 atoms, 36 k-points): from 5 s (bands at 36 k-points) to 34 s (bands at 320 k-points) on 16 vCPUs, summing to 2.0 min.", "r²SCAN+rVV10 single point with band energies (12 atoms, 36 k-points, bands at 1 k-point): 11 s on 4 vCPUs (Intel Xeon).", "BoltzTraP2, band interpolation and Boltzmann transport (12 atoms, 6 bands, 711 irreducible k-points): 13 s on 4 vCPUs (Intel Xeon).", "Together these used 33 vCPU-minutes."]}}